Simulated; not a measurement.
{"formula": "Ni4AlSi", "space_group": "Pmc2_1", "property": "relaxed structure and formation energy", "method": {"name": "r²SCAN", "program": "dft", "known_error": "On alloys and other crystals with few anions or none in our tests, it missed measured formation enthalpies by 0.05 eV per atom and volumes by 1.5% on average. Its competing phases and elements may have used any of our builds. Put on one zero, their energies agreed within 0.13 meV per atom in nine of ten, but about one magnetic run in fifty ended in another state."}, "notes": ["A learned potential took the relaxation's first steps, and DFT finished it. No distortion of lower symmetry was looked for, except any that an order of spins or orbitals brings, so the crystal may be unstable against one.", "The hull is built from a list of measured and predicted phases of these elements, in the same method. Most of those were relaxed by a learned potential and then loosely by DFT, which in a few left the potential's cell as it was.", "In our tests the cohesive energies of 22 transition metals missed by 0.4 eV per atom on average, and a compound carries its elements' errors in proportion.", "The states at the Fermi level are averaged over about 0.1 eV.", "A label such as Ni1 counts that element's sites, in the structure's order.", "The formation energy is relative to ferromagnetic fcc Ni, fcc Al and diamond Si.", "Our list of phases has no other structure of this formula, so none was compared."], "structure": {"cell": {"a": 3.72, "b": 7.182, "c": 4.893}, "sites": [["Ni", "2a", 0, 0.0333, 0], ["Ni", "2a", 0, 0.3057, 0.3776], ["Ni", "2b", 0.5, 0.172, 0.7027], ["Ni", "2b", 0.5, 0.4757, 0.1176], ["Al", "2a", 0, 0.3586, 0.8604], ["Si", "2b", 0.5, 0.1511, 0.228]], "relaxed_in": "r²SCAN", "before_relaxation": {"source": "a guess, made by putting other elements into another crystal's structure, and relaxing or resizing it with learned potentials", "space_group": "Pmc2_1", "cell": {"a": 3.718, "b": 7.177, "c": 4.893}, "sites": [["Ni", "2a", 0, 0.0321, 0], ["Ni", "2a", 0, 0.307, 0.3753], ["Ni", "2b", 0.5, 0.171, 0.7018], ["Ni", "2b", 0.5, 0.4777, 0.1118], ["Al", "2a", 0, 0.3574, 0.8586], ["Si", "2b", 0.5, 0.1533, 0.2235]]}}, "values": {"formation_energy_eV_per_atom": -0.527, "energy_above_hull_meV_per_atom": 0, "cohesive_energy_eV_per_atom": 5.01, "band_gap_eV": 0.0, "states_at_fermi_level_per_eV_per_atom": 0.34, "unenhanced_sommerfeld_coefficient_mJ_per_K2_per_mol_of_atoms": 0.81, "density_g_per_cm3": 7.36, "volume_Å3_per_atom": 10.89, "magnetic_order": "none", "dimensions_of_bonding": 3, "is_polar": true, "nearest_neighbours_Å": {"Ni–Si": 2.29, "Ni–Al": 2.39}, "neighbours": {"Ni1": "4 Si (2 at 2.33 and 2 at 2.64 Å), 1 Al at 2.43 Å and 8 Ni at 2.49 to 2.69 Å", "Ni2": "2 Si at 2.29 Å, 3 Al (1 at 2.39, 1 at 2.41 and 1 at 2.56 Å) and 8 Ni at 2.51 to 2.70 Å", "Ni3": "3 Si (1 at 2.32, 1 at 2.33 and 1 at 2.57 Å), 2 Al at 2.42 Å and 7 Ni (3 at 2.56, 2 at 2.57 and 2 at 2.63 Å)", "Ni4": "1 Si at 2.39 Å, 4 Al (2 at 2.40 and 2 at 2.51 Å) and 7 Ni (2 at 2.47, 3 at 2.56 and 2 at 2.70 Å)", "Al": "10 Ni at 2.39 to 2.56 Å", "Si": "10 Ni at 2.29 to 2.64 Å"}, "shortest_distances_of_other_pairs_Å": {"Al–Si": 2.99, "Al–Al": 3.18, "Si–Si": 3.27}, "lowest_mixture_of_other_formulas": [{"formula": "Ni5Al2Si", "space_group": "Pbam", "share_of_atoms": 0.667, "formation_energy_eV_per_atom": -0.564, "structure_is_from": "Alexandria"}, {"formula": "Ni3Si", "space_group": "Pm-3m", "share_of_atoms": 0.333, "formation_energy_eV_per_atom": -0.437, "structure_is_from": "the Materials Project"}], "energy_above_that_mixture_meV_per_atom": -5}, "notes_on_the_results": {"notes": ["The relaxed crystal is itself among the listed phases, one built by analogy with a form of Ni₄AlGe.", "No lower state came from starting with parallel spins."]}, "run_times": {"relaxation_and_ground_state": ["The learned potential PET-OMat, first guess at the structure, which DFT may not use (12 atoms): 18 s on 4 vCPUs (Intel Xeon).", "r²SCAN single point, 5 runs (12 atoms): from 16 s (240 k-points, light settings) to 41 s (700 k-points) on 4 vCPUs (AMD EPYC), summing to 2.2 min.", "r²SCAN relaxation (12 atoms, 288 k-points, 5 steps): 13 s on 16 vCPUs (AMD EPYC).", "r²SCAN single point with band energies (12 atoms, 336 k-points, bands at 293 k-points): 19 s on 16 vCPUs (AMD EPYC).", "Together these used 18 vCPU-minutes."]}}